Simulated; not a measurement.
{"formula": "AgCu2AsS4", "space_group": "I-42m", "property": "point defect", "of": {"defect": "Ag vacancy"}, "method": {"name": "HSE06 supercell at one k-point, with the atoms held where r²SCAN left them after a search in PBEsol, and corrected for its size", "program": "VASP 6.6.1, with our DFT code for the band gap and the permittivities, and pydefect 0.10.1 for the correction", "known_error": "This sort of defect wasn't checked systematically, but donors' levels deeper than 0.1 eV were 0.3 eV from measured ones on average, and anion vacancies' 0.5 eV."}, "notes": ["A shallow level's depth isn't the hybrid's own, since the model takes its mass and permittivity from the study in r²SCAN.", "The remaining notes are on the crystal's structure and ground state.", "r²SCAN puts Cu's and Ag's filled d levels too high, so such a compound's gap is typically 0.6 to 1.1 eV too narrow, and can close."], "caution": "Some of these results are doubtful; see the notes after them.", "values": {"host_band_gap_eV": 1.2, "stable_charges": [0, -1], "transition_levels": [{"charges": "0/-1", "above_valence_band_eV": 0.04, "below_conduction_band_eV": 1.16, "kind": "shallow acceptor"}]}, "structure": {"cell": {"a": 5.53, "c": 10.172}, "sites": [["Ag", "2a", 0, 0, 0], ["Cu", "4d", 0, 0.5, 0.25], ["As", "2b", 0, 0, 0.5], ["S", "8i", 0.2265, 0.2265, 0.3661]], "relaxed_in": "r²SCAN", "starting_structure": "a calculated one from the Alexandria database"}, "ground_state": {"method": "r²SCAN", "program": "our DFT code", "energy_above_hull_meV_per_atom": 21, "magnetic_order": "none"}, "notes_on_the_results": {"notes": ["Charges from +1 to −1 were calculated, in a supercell of 48 atoms whose images lie 10.1 Å apart. There, at one mean-value k-point, away from Γ, VASP relaxed six defect structures with PBEsol, and then, with r²SCAN, the best at each charge that the defect held. A relaxation stops, often at its first step in the second functional, once it is predicted to gain under 4 meV more in the first or 8 meV in the second, and that gain is counted. One that runs out of steps may have up to 50 meV left. The size correction (after Kumagai and Oba) uses a static permittivity of 12.1 to 13.4 by axis, from our DFT code's perturbation theory with r²SCAN. That functional gives this crystal a direct gap of only 0.41 eV, so the permittivity is a rough one, from a coarse k-mesh that avoids the points of high symmetry.", "VASP then ran HSE06 on two of the defect's structures and on the perfect cell, with the atoms held. Those are the states that were stable in r²SCAN or might become so, and the hybrid hasn't tested any other charge. The valence-band top is the perfect cell's highest level, moved by r²SCAN's step from its k-point to the true top, and the gap of 1.2 eV is HSE06's by our DFT code.", "As the Fermi level rises through the gap, the defect's charge goes from 0 to −1. (0/−1) is shallow: no deeper state of its hole was found, and a hydrogen-like model with a calculated band mass of 0.47 free-electron masses binds it by roughly 0.04 eV. No positive state was found to be stable in the gap.", "Counting from the valence-band top, the study from r²SCAN's energies, in the same gap, has (0/−1) shallow, about 0.04 eV from the valence-band top by a hydrogen-like model.", "At a charge of −1, its 4 nearest S (at first 2.54 Å away) move about 0.15 Å inwards.", "In HSE06 some of the charge is in a band at a charge of 0, so that state is left out.", "These further numbers aren't settled. A state at a charge of 0 isn't counted, since some of the charge is in a band. If it is counted, then by HSE06's own states, at 0 and −1, (0/−1) lies 0.04 eV above the valence-band top. The energy of so spread a hole depends on the cell. At its one k-point, the perfect crystal's highest filled level lies 0.24 eV below the valence-band top, and the hole gains up to 0.14 eV by exchange with itself."]}, "run_times": {"this_property": ["Our DFT code, r²SCAN single point (8 atoms, 75 k-points): 4 s on 4 vCPUs (AMD EPYC 9R45).", "Our DFT code, HSE06 single point with band energies (8 atoms, 5×5×5 k-mesh, bands at 1 k-point): 59 s on 16 vCPUs (AMD EPYC).", "Our DFT code, r²SCAN single point with band energies (8 atoms, 147 k-points, bands at 4 k-points): 10 s on 4 vCPUs (AMD EPYC).", "Our DFT code, r²SCAN DFPT permittivity and Born charges with their ground state (8 atoms, 75 k-points): 13 min on 4 vCPUs (Intel Xeon Platinum 8488C).", "Our DFT code, r²SCAN DFPT Γ-point phonons with their ground state (8 atoms, 75 k-points): 22 min on 4 vCPUs (Intel Xeon 6975P-C).", "pydefect, finite-size charge corrections, 6 runs: 2 to 3 s each on 4 vCPUs (Intel Xeon), summing to 13 s.", "Its runs, timed or not, include those on the perfect crystal, and the semilocal search for the defect's structures."]}}